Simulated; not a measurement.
{"formula": "Pt3In2Sn", "space_group": "Cmcm", "property": "relaxed structure and formation energy", "method": {"name": "r²SCAN", "program": "our DFT code", "known_error": "On alloys and other crystals with few anions or none in our tests, it missed measured formation enthalpies by 0.05 eV per atom and volumes by 1.5% on average. Its competing phases and elements may have used any of our builds. Put on one zero, their energies agreed within 0.13 meV per atom in nine of ten, but about one magnetic run in fifty ended in another state."}, "notes": ["A learned potential took the relaxation's first steps, and DFT finished it. No distortion of lower symmetry was looked for, except any that an order of spins or orbitals brings, so the crystal may be unstable against one.", "The values with spin–orbit coupling rest on a further run, with no atom moved. All the others leave it out. In our tests on six compounds, our DFT code and VASP differed by 0.01 eV per atom on average in the coupling's effect on the formation energy.", "The hull is built from a list of measured and predicted phases of these elements, in the same method. Most of those were relaxed by a learned potential and then loosely by DFT, which in a few left the potential's cell as it was.", "In our tests the cohesive energies of 22 transition metals missed by 0.4 eV per atom on average, and a compound carries its elements' errors in proportion.", "The states at the Fermi level are averaged over about 0.1 eV.", "A label such as Pt1 counts that element's sites, in the structure's order.", "The formation energy is relative to fcc Pt, tetragonal In and grey Sn.", "Our list of phases has no other structure of this formula, so none was compared.", "r²SCAN puts grey tin, the reference for Sn, about 0.1 eV per atom too far below white tin, the metal (against the real difference in Mehl et al., arXiv:2010.07168). So a metal's formation energy can be about 0.1 eV too high for each Sn atom, as our fit to measured intermetallics also finds, with a wide scatter. That changes its energy above the hull only where elemental Sn is a competing phase."], "values": {"formation_energy_eV_per_atom": -0.633, "energy_above_hull_meV_per_atom": 0, "cohesive_energy_eV_per_atom": 4.82, "band_gap_eV": 0.0, "states_at_fermi_level_per_eV_per_atom": 0.34, "unenhanced_sommerfeld_coefficient_mJ_per_K2_per_mol_of_atoms": 0.81, "density_g_per_cm3": 12.74, "volume_Å3_per_atom": 20.28, "magnetic_order": "none", "formation_energy_with_spin_orbit_eV_per_atom": -0.598, "band_gap_with_spin_orbit_eV": 0.0, "states_at_fermi_level_with_spin_orbit_per_eV_per_atom": 0.36, "dimensions_of_bonding": 3, "is_polar": false, "nearest_neighbours_Å": {"Pt–Sn": 2.71, "Pt–In": 2.76}, "neighbours": {"Pt1": "2 Sn at 2.71 Å, 4 In at 2.77 Å and 2 Pt at 2.77 Å", "Pt2": "2 Sn at 2.72 Å, 4 In (2 at 2.76 and 2 at 2.77 Å) and 2 Pt at 2.77 Å", "In": "6 Pt (2 at 2.76 and 4 at 2.77 Å)", "Sn": "6 Pt (2 at 2.71 and 4 at 2.72 Å)"}, "shortest_distances_of_other_pairs_Å": {"In–In": 3.61, "In–Sn": 3.67, "Sn–Sn": 3.68}, "lowest_mixture_of_other_formulas": [{"formula": "Pt2InSn", "space_group": "Pmmn", "share_of_atoms": 0.667, "formation_energy_eV_per_atom": -0.626, "structure_is_from": "Alexandria"}, {"formula": "PtIn", "space_group": "P6_3/mmc", "share_of_atoms": 0.333, "formation_energy_eV_per_atom": -0.626, "structure_is_from": "OQMD"}], "energy_above_that_mixture_meV_per_atom": -7}, "structure": {"cell": {"a": 12.384, "b": 7.095, "c": 5.541}, "sites": [["Pt", "4a", 0, 0, 0], ["Pt", "8e", 0.3386, 0, 0], ["In", "8g", 0.1697, 0.1627, 0.25], ["Sn", "4c", 0, 0.6712, 0.25]], "relaxed_in": "r²SCAN", "before_relaxation": {"source": "a guess, made by putting other elements into another crystal's structure, and relaxing or resizing it with learned potentials", "space_group": "Cmcm", "cell": {"a": 12.343, "b": 7.131, "c": 5.535}, "sites": [["Pt", "4a", 0, 0, 0], ["Pt", "8e", 0.3396, 0, 0], ["In", "8g", 0.1697, 0.1641, 0.25], ["Sn", "4c", 0, 0.6722, 0.25]]}}, "notes_on_the_results": {"notes": ["The relaxed crystal is itself among the listed phases, one built by analogy with a form of Pt₃In₂Sb.", "No lower state came from starting with parallel spins."]}, "run_times": {"relaxation_and_ground_state": ["The learned potential PET-MAD, first guess at the structure, which DFT may not use (12 atoms): 15 s on 4 vCPUs (AMD EPYC).", "Our DFT code, r²SCAN single point, 3 runs (12 atoms): from 8 s (175 k-points, light settings) to 32 s (360 k-points) on 4 vCPUs (AMD EPYC), summing to 49 s.", "Our DFT code, r²SCAN single point, 2 runs (12 atoms, 175 k-points, spin-polarised, light settings): 8 to 9 s each on 16 vCPUs (AMD EPYC).", "Our DFT code, r²SCAN relaxation, 2 runs (12 atoms): 14 s (160 k-points, 5 steps) and 22 s (360 k-points, 4 steps) on 16 vCPUs (AMD EPYC).", "Our DFT code, r²SCAN single point with band energies (12 atoms, 192 k-points, bands at 166 k-points): 20 s on 16 vCPUs (AMD EPYC).", "Our DFT code, r²SCAN single point with density of states (12 atoms, 90 k-points, 720-point k-mesh for the density of states): 14 s on 16 vCPUs (AMD EPYC).", "Our DFT code, r²SCAN+SOC single point with density of states (12 atoms, 90 k-points, 720-point k-mesh for the density of states): 36 s on 16 vCPUs (AMD EPYC).", "Together these used 37 vCPU-minutes."]}}